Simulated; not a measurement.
{"formula": "YMgInTe3", "space_group": "Cmcm", "property": "dielectric response", "method": {"name": "r²SCAN perturbation theory for the field, and r²SCAN+rVV10 finite displacements for the vibrations, at 0 K", "program": "dft", "known_error": "In our tests against measurements, in r²SCAN, electronic permittivities of main-group and closed-shell compounds were typically 4% too high (65 crystals)."}, "notes": ["In our tests on crystals that have gaps under 1.5 eV and no Pb or Bi, the electronic permittivity was up to 40% off.", "The indices and the reflectance, at normal incidence, hold well below the gap and above the vibrations, and the polarisability is by Clausius and Mossotti's relation. A single permittivity is a mean over directions, and the single index and the reflectance follow from the mean electronic permittivity. The principal indices are listed lowest first, and the birefringence is their spread.", "Tensors have x along a and y in the plane of a and b, and a Born tensor is that of the atom at its site's listed position, with a row for each direction of the field. An element's sites are numbered in the structure's order.", "The listed frequencies are harmonic, at Γ and transverse, with each degenerate set given once. Stability away from Γ wasn't calculated.", "The values leave out spin–orbit coupling.", "The remaining notes are on the crystal's structure and ground state.", "The gap in r²SCAN+rVV10 is typically 20 to 30% too narrow, by our tests."], "caution": "Some of these results are doubtful; see the notes after them.", "structure": {"cell": {"a": 4.444, "b": 14.933, "c": 11.675}, "sites": [["Y", "4a", 0, 0, 0], ["Mg", "4c", 0, 0.4628, 0.25], ["In", "4c", 0, 0.7542, 0.25], ["Te", "4c", 0, 0.0774, 0.25], ["Te", "8f", 0, 0.3616, 0.0539]], "relaxed_in": "r²SCAN+rVV10", "starting_structure": "a calculated one from the Open Quantum Materials Database"}, "values": {"static_permittivity": null, "electronic_permittivity": 8.95, "ionic_permittivity": null, "refractive_index": 2.99, "principal_refractive_indices": [2.95, 2.963, 3.058], "birefringence": 0.108, "reflectance_below_the_gap": 0.249, "electronic_polarisability_Å3_per_formula_unit": 33.6, "static_permittivity_tensor": null, "electronic_permittivity_tensor": [[9.35, 0, 0], [0, 8.78, 0], [0, 0, 8.7]], "born_charges_e": [{"site": "Y", "mean": 3.72, "tensor": [[4.41, 0, 0], [0, 2.81, 0.55], [0, -0.37, 3.94]]}, {"site": "Mg", "mean": 1.79, "tensor": [[1.89, 0, 0], [0, 1.62, 0], [0, 0, 1.86]]}, {"site": "In", "mean": 2.56, "tensor": [[2.77, 0, 0], [0, 2.6, 0], [0, 0, 2.32]]}, {"site": "Te1", "mean": -2.61, "tensor": [[-2.46, 0, 0], [0, -2.25, 0], [0, 0, -3.13]]}, {"site": "Te2", "mean": -2.73, "tensor": [[-3.3, 0, 0], [0, -2.39, 0.41], [0, 0.77, -2.5]]}], "infrared_active_frequencies_cm-1": [5, 25, 39, 55, 67, 78, 91, 111, 126, 133, 134, 151, 167, 232, 264, 285], "permittivity_that_each_adds": null, "other_optical_frequencies_cm-1": [21, 33, 39, 48, 67, 68, 69, 88, 88, 99, 103, 121, 122, 127, 231, 250, 289], "highest_polar_longitudinal_frequency_cm-1": 292}, "ground_state": {"method": "r²SCAN+rVV10", "program": "dft", "energy_above_hull_meV_per_atom": 65, "magnetic_order": "none"}, "notes_on_the_results": {"notes": ["The static permittivity is too unsure to count as a result. A polar vibration, at 5 cm⁻¹, is too near zero to tell whether the crystal would distort, since for such a vibration a real frequency under 20 cm⁻¹ can't be told from an imaginary one. As calculated, the static permittivity would be 56.0 along a, 19.3 along b and 356 along c, with a mean of 144. The polar vibrations' mean frequency, weighted by what each adds and taken over inverse squares, is only roughly 6 cm⁻¹.", "The lowest optical vibration's kinetic energy is 72% In and 18% Te, and the highest one's 90% Mg.", "The structure's symmetry forbids piezoelectricity."]}, "run_times": {"this_property": ["r²SCAN+rVV10 finite-difference Γ-point phonons with their ground state (12 atoms, 48 k-points): 95 s on 16 vCPUs (Intel Xeon).", "r²SCAN DFPT permittivity and Born charges with their ground state (12 atoms, 48 k-points, further k-points of its own for the field's response): 48 s on 16 vCPUs (AMD EPYC).", "Together these used 38 vCPU-minutes."]}}